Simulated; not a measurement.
{"material": "amorphous Si₅₇C₄₃ at 2.589 g/cm³", "nominal_atomic_percent": {"C": 43.0, "Si": 57.0}, "how_its_cells_were_made": "Learned potentials (NEPs) cooled 6 melts of about 100 atoms (starting temperature 3400 to 3700 K) at 29 to 520 K/ps, at the stated density. Of several coolings of each, the amorphous one of lowest energy was annealed by the learned potential PET-MAD. The amorphous ones were 6 from the NEP fitted to PBEsol. VASP, in r²SCAN+rVV10 without spin, then relaxed each glass's atoms at 0 K. Springs hindered gas molecules from forming while it was hot. The density is an input. So fast a quench leaves far more dangling bonds than a real film has, and the composition may really crystallise or unmix.", "cell": "Number 1 of 6. One cell's values scatter about the glass's.", "atoms_in_the_cell": {"C": 43, "Si": 57}, "structure": {"method": "A learned potential's quench, last relaxed in r²SCAN+rVV10 by our DFT code.", "cubic_cell_side_angstrom": 11.074, "positions_angstrom": {"C": [[0.99, 1.31, 1.12], [2.66, 0.2, 3.7], [7.77, 10.41, 1.68], [5.02, 5.31, 9.73], [3.22, 5.42, 3.47], [10.46, 10.21, 10.58], [5.21, 8.23, 7.85], [7.8, 2.17, 8.69], [4.92, 8.34, 1.75], [7.08, 7.71, 3.2], [2.16, 9.18, 7.52], [0.96, 9.3, 4.67], [2.11, 0.73, 9.12], [10.31, 7.94, 6.6], [4.48, 5.53, 6.42], [8.5, 10.23, 4.67], [1.48, 3.5, 4.26], [1.66, 6.58, 6.14], [8.82, 4.67, 3.67], [10.41, 4.66, 6.29], [3.83, 11.03, 6.47], [2.03, 9.12, 2.07], [6.51, 0.9, 6.34], [9.29, 1.96, 5.95], [7.16, 3.99, 6.14], [4.92, 2.8, 7.94], [3.9, 8.29, 4.82], [5.55, 10.62, 3.88], [9.91, 8.74, 2.23], [5.23, 0.12, 9.11], [2.68, 6.48, 8.97], [2.78, 3.45, 10.24], [4.4, 2.61, 5.0], [10.88, 2.05, 9.06], [3.54, 9.19, 10.24], [0.13, 6.55, 3.71], [5.92, 2.54, 10.9], [3.77, 3.17, 1.98], [2.11, 3.71, 7.32], [9.24, 10.74, 7.62], [7.34, 1.97, 3.65], [0.96, 0.97, 6.26], [3.58, 0.76, 0.67]], "Si": [[1.74, 2.64, 8.89], [9.74, 10.37, 1.32], [4.99, 1.82, 1.31], [0.92, 3.28, 5.93], [10.53, 1.13, 7.24], [10.26, 5.14, 8.18], [3.9, 3.66, 6.63], [1.03, 8.39, 6.31], [9.06, 9.79, 9.3], [7.24, 10.07, 10.9], [5.32, 8.69, 3.53], [6.0, 5.52, 0.31], [5.31, 9.31, 9.45], [10.75, 0.98, 2.61], [3.29, 6.45, 5.13], [9.02, 9.3, 6.33], [3.17, 5.37, 10.46], [4.47, 6.41, 8.22], [3.92, 9.12, 6.64], [3.27, 3.48, 3.76], [4.69, 3.42, 9.7], [6.29, 2.44, 5.13], [9.5, 7.37, 0.97], [2.16, 0.01, 7.36], [0.48, 0.68, 10.26], [10.96, 6.34, 5.56], [2.29, 0.05, 1.87], [4.09, 0.63, 4.72], [6.76, 8.22, 6.63], [10.16, 5.5, 2.53], [6.54, 7.56, 1.34], [0.39, 8.36, 3.14], [7.62, 3.6, 2.7], [6.69, 10.36, 5.31], [1.29, 5.07, 3.35], [9.83, 7.54, 8.42], [1.6, 5.55, 7.75], [9.3, 3.14, 9.41], [6.64, 1.1, 9.95], [2.56, 2.41, 0.75], [4.03, 5.07, 1.75], [7.2, 5.85, 3.7], [7.46, 3.65, 0.33], [5.05, 0.88, 7.48], [0.04, 8.34, 10.28], [8.97, 3.84, 5.51], [8.96, 1.08, 4.29], [8.31, 9.14, 3.09], [3.57, 0.04, 10.07], [6.68, 3.21, 7.7], [6.52, 0.56, 2.6], [2.21, 8.31, 9.22], [0.95, 0.16, 4.53], [3.43, 8.7, 0.94], [6.29, 5.7, 5.81], [2.63, 9.36, 3.87], [8.12, 1.1, 7.15]]}}, "density": {"method": "It's an input.", "g_per_cm3": 2.59}, "pressure": {"method": "The static pressure at that density, in r²SCAN+rVV10 by our DFT code.", "known_error": "It was within 1.5 GPa of VASP's in 19 films. It depends on the quench, and isn't a prediction of a deposited film's stress.", "gpa": -8.2}, "thermal_conductivity": {"method": "Calculated by the harmonic theory of Allen and Feldman, in r²SCAN+rVV10 without spin, by our plane-wave PAW DFT code. That relaxed the cell's atoms again at its volume, to 0.003 eV/Å, and found its force constants by perturbation theory, at 500 eV and the k-point (¼, ¼, ¼). They were interpolated to 4×4×4 wavevectors, with the long-ranged forces of the Born charges. A mode's diffusivity sums its couplings to the others by the heat flux, and we gave that sum's delta function a Gaussian's standard deviation of 1.5 meV, which is four spacings of the lower half of the modes. The modes have Bose–Einstein statistics, and the structure is frozen at every temperature. Anharmonicity, the long free paths of sound waves, any electrons' heat and a film's interfaces are left out.", "known_error": "It failed its check, and can read far too low. For 17 films of silicon nitride, silicon and carbon at room temperature, it gave a median 0.7 of the measured value, and 0.4 to 1.0 for eight in ten. It told them apart no better than one constant does. Hydrogenated silicon came out at a third of the measured value, and a bulk diamond-like carbon at under a tenth. Three carbon films read 0.8 to 1.5 at room temperature, and 0.4 to 0.9 at 100 K.", "cautions": ["Some of these results are doubtful; see the notes after them."], "at_300_k_w_per_m_k": 1.09, "along_x_y_and_z_at_300_k_w_per_m_k": [1.01, 1.05, 1.2], "by_temperature_w_per_m_k": {"100 K": 0.456, "150 K": 0.712, "200 K": 0.888, "250 K": 1.01, "300 K": 1.09, "400 K": 1.19, "500 K": 1.24, "600 K": 1.28}, "notes_on_the_results": {"cautions": ["In this cell, halving or doubling the Gaussian changes the value at 100 K by 19%."]}}, "dielectric_response": {"method": "Perturbation theory in r²SCAN+rVV10 by our DFT code, on a shifted 2×2×2 mesh, with the ions' part from the harmonic modes at Γ. One soft mode can dominate that part in a cell.", "known_error": "These weren't checked against measurements, and defect levels in a quenched cell's gap can inflate them. In 16 cells the electronic constant was a median 7% above that of a method in VASP, and the static one 11%.", "electronic_dielectric_constant": 10.3, "static_dielectric_constant": 15.1, "mean_born_charges_e": {"C": -2.93, "Si": 2.21}}, "run_times": ["r²SCAN+rVV10 relaxation, perturbation theory with a field and Allen–Feldman sums in our DFT code (100 atoms): 667 s on 16 vCPUs (AMD EPYC)."]}